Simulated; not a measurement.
{"formula": "LaSeF", "space_group": "P6_3/mmc", "property": "point defect", "of": {"defect": "S on F's site"}, "method": {"name": "r²SCAN supercell at one k-point, searched from several starting structures in PBEsol, relaxed in VASP, given its energies by single points in our DFT code, corrected for its size, and set against HSE06's band edges", "program": "VASP 6.6.1 for the supercells' structures, with our DFT code for their energies, our DFT code for the band edges and the permittivity, and pydefect 0.10.1 for the correction", "known_error": "Twenty-four acceptors' levels were 0.26 eV from measured ones on average, and mostly too deep; formation energies were 0.5 eV off for Schottky and Frenkel pairs, nearly all in halides, and a like calculation of neutral oxygen vacancies was 0.8 eV off. All those tests but the oxygen vacancies' had VASP's energies for the supercells, and not our DFT code's. The cells weren't relaxed again in our DFT code, which would usually change the energies only slightly."}, "notes": ["Charges from +3 to −1 were calculated, in a supercell of 48 atoms whose images lie 11.0 Å apart. There, at one mean-value k-point, away from Γ, VASP relaxed 16 defect structures with PBEsol, and then, with r²SCAN, the best at each charge that the defect held. A relaxation stops, often at its first step in the second functional, once it is predicted to gain under 4 meV more in the first or 8 meV in the second, and that gain is counted. One that runs out of steps may have up to 50 meV left. The size correction (after Kumagai and Oba) uses a static permittivity of 18 to 21 by axis.", "F₂ is taken as no richer than at 1000 K and 1 bar, and all else is at 0 K.", "The remaining notes are on the crystal's structure and ground state.", "The gap in r²SCAN is typically 20 to 30% too narrow, by our tests."], "caution": "Some of these results are doubtful; see the notes after them.", "values": {"host_band_gap_eV": 2.63, "stable_charges": [3, 2, 1, -1], "transition_levels": [{"charges": "+3/+2", "above_valence_band_eV": 0.17, "below_conduction_band_eV": 2.45}, {"charges": "+2/+1", "above_valence_band_eV": 0.34, "below_conduction_band_eV": 2.29}, {"charges": "+1/-1", "above_valence_band_eV": 1.3, "below_conduction_band_eV": 1.32}], "formation_energy_with_fermi_level_at_valence_band_top_eV": {"+3": null, "+2": 0.28, "+1": null, "-1": 3.22}, "formation_energy_with_fermi_level_in_mid_gap_eV": 1.91, "growth_for_these_energies": {"favours_the_defect": "most", "chemical_potentials_from_elements_at_0_K_eV": {"S": -0.49, "F": -4.13}, "in_equilibrium_with": ["solid LaSe₂ from the Materials Project", "solid LaSF from the Materials Project"]}, "unpaired_electrons": {"+3": null, "+2": 1, "+1": null, "-1": 0}}, "structure": {"cell": {"a": 4.223, "c": 8.247}, "sites": [["La", "2c", "1/3", "2/3", 0.25], ["Se", "2a", 0, 0, 0], ["F", "2d", "1/3", "2/3", 0.75]], "relaxed_in": "r²SCAN", "starting_structure": "a calculated one from the Materials Project"}, "ground_state": {"method": "r²SCAN", "program": "our DFT code", "energy_above_hull_meV_per_atom": 0, "magnetic_order": "none"}, "notes_on_the_results": {"notes": ["Aligned by the mean electrostatic potential, HSE06's valence-band top lies 0.30 eV below r²SCAN's, and its conduction-band bottom 0.17 eV above r²SCAN's, whose gap is 2.16 eV with the supercell's settings. Unless it is said below, a deep level stays put while those edges move, so its depth changes by that edge's shift.", "The formation energies and levels are from single points in our DFT code with r²SCAN, at the same k-point, on the structures that VASP relaxed: the perfect cell's and the defect's at charges of +3, +2, +1, 0 and −1, and also as the trapped hole distorts it. The elements' energies are our DFT code's too, as the chemical potentials are. The structures, the spins, the orbitals that decide which states count and the relaxation that follows a capture are VASP's. So are r²SCAN's own gap and band edges above.", "The level (+1/−1) takes more than one electron at once (negative U), and there the charge 0 lies 0.17 eV higher with its hole self-trapped (and its self-interaction taken out).", "At a charge of −1, it has 4 La at 2.69 to 2.99 Å and 3 Se at 3.10 Å, where F had 3 La at 2.44 Å and 3 Se at 3.19 Å, and lies 0.7 Å off the site. At a charge of +1, it has 1 Se at 2.19 Å, where F had 3 La at 2.44 Å (of which 3 La are now 2.83 to 3.84 Å away), and lies 1.8 Å off the site. At a charge of +2, with one unpaired electron and 79% of the atoms' spin on one S and three Se, it has 1 Se at 2.19 Å, where F had 3 La at 2.44 Å (of which 3 La are now 2.91 to 3.67 Å away), and lies 1.8 Å off the site. At a charge of +3, it has 3 Se at 2.40 to 2.49 Å and 1 La at 2.82 Å, where F had 3 La at 2.44 Å (of which 3 La are now 3.21 to 3.26 Å away), and lies 1.7 Å off the site.", "The following capture's numbers are only for information, and aren't settled, since one of its two states is never stable. At a charge of 0 the defect can capture an electron from the conduction-band bottom, which frees 1.49 eV. The atoms then move, by 4.5 amu^½ Å in mass-weighted distance, and give 0.90 eV to phonons, so the emission peaks at 0.59 eV. Of that relaxation, 0.23 eV is the correction for the cell's size, mostly for the ions' polarisation beyond it. The motion and its forces are only those within the cell. By the forces that set off that motion, the phonons' mean energy is 29 meV, and so the Huang–Rhys factor is 31. That makes the band 0.38 eV wide at half its height in the cold, and 0.53 eV at 300 K. The two states' parabolas cross 0.10 eV up, which is the classical barrier to capture without light. Any error in HSE06's gap passes into these energies. This capture is at the level (0/−1), 1.13 eV above the valence-band top and 1.49 eV below the conduction-band bottom. That isn't among the levels above, since the state at a charge of 0 misses being stable by 0.17 eV where it comes nearest. In that state the hole traps itself. 37% of its orbital is on one Se, with 26% on one S and 10% on one La, up to 5.6 Å away. The Se's 6 bonds to La, of 3.01 to 3.43 Å, lengthen by between 0.02 and 0.17 Å.", "Much of the conduction-band bottom lies on La, whose 4f levels r²SCAN misplaces, so the defect's levels are less sure than usual. That near the valence-band top, and at so high a charge, (+3/+2) may not lie in the gap at all, given the error of the correction for the cell's size.", "With the Fermi level at the valence-band top, the formation energy is 2.09 eV at a charge of 0. By these runs that charge is never stable.", "The level (+3/+2) lies inside r²SCAN's own valence band, and would leave the gap if it moved with that edge to HSE06's. The charge +2 is stable by only 0.08 eV, which is within this method's error, so it may not be stable at all. Only the nearest neighbours are listed, so longer bonds may be left out. HSE06 often makes so wide a gap too narrow, by a few tenths of an eV or, in the widest, by over 2 eV, so levels may lie further from one edge or both than is given, and one just inside the true gap may be missed. The edges' error also passes into the formation energies of charged states, and of those with a shallow or localised carrier.", "With two or more holes, this defect may have a lower structure than the search found, since the atoms around it can then bond or move in more ways than were tried. So the values that this is likeliest to change aren't given, and the others are for the structures that were found.", "The remaining notes are on the crystal's structure and ground state.", "Only estimates put some other structures of this formula higher, so one may still be lower. They rest partly on a stored DFT result in our DFT code's r²SCAN+D4, shifted by a fit to the scale of our DFT code's r²SCAN, and partly on structures that a learned potential relaxed, and DFT didn't."]}, "run_times": {"this_property": ["Our DFT code, r²SCAN single point, 8 runs: from 6 s (6 atoms, 108 k-points) to 1.7 min (48 atoms, 1 k-point, spin-polarised, charged cell) on 4 vCPUs, summing to 6.9 min.", "Our DFT code, HSE06 single point (6 atoms, 108 k-points): 20 s on 16 vCPUs (AMD EPYC).", "Our DFT code, r²SCAN single point with band energies, 2 runs (6 atoms, 196 k-points): 4 s (bands at 18 k-points) and 6 s (bands at 4 k-points) on 4 vCPUs.", "Our DFT code, r²SCAN DFPT Γ-point phonons, permittivity and Born charges with their ground state (6 atoms, 196 k-points, further k-points of its own for the field's response): 24 s on 16 vCPUs (AMD EPYC).", "pydefect, finite-size charge corrections, 25 runs: 2 to 4 s each on 4 vCPUs, summing to 56 s.", "Its runs, timed or not, include those on the perfect crystal, and any on an element, but not those behind its hull of competing phases."]}}